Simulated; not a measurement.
{"formula": "Hg4BeSe5", "space_group": "I-4", "property": "refractive index and optical absorption", "method": {"name": "r²SCAN+rVV10 by independent particles, moved to HSE06's gap, without excitons, local fields, phonons or spin–orbit coupling", "program": "dft"}, "notes": ["The remaining notes are on the crystal's structure and ground state.", "With spin–orbit coupling a gap in r²SCAN+rVV10 is usually too narrow, so it needn't be nearer the real one than the gap without."], "caution": "Some of these results are doubtful; see the notes after them.", "structure": {"cell": {"a": 9.336, "c": 5.957}, "sites": [["Hg", "8g", 0.1011, 0.2874, 0.4983], ["Be", "2a", 0, 0, 0], ["Se", "2c", 0, 0.5, 0.25], ["Se", "8g", 0.0843, 0.8201, 0.789]], "relaxed_in": "r²SCAN+rVV10", "starting_structure": "a calculated one, made by putting other elements into a structure from the Materials Project or the Crystallography Open Database and relaxing it with the learned potential PET-OMat"}, "values": {"refractive_index_at_589_nm": null, "onset_of_direct_absorption_at_1_per_μm_eV": null}, "ground_state": {"method": "r²SCAN+rVV10", "program": "dft", "energy_above_hull_meV_per_atom": 35, "magnetic_order": "none"}, "notes_on_the_results": {"notes": ["The unshifted direct gap is under 0.15 eV. The dipoles grow as one over that gap, and a shift doesn't shrink them, so the absorption near the edge can be far too high. So none of the figures in these notes is given as a value.", "Optical spectrum by independent particles, in the DFT code with r²SCAN+rVV10, without excitons, local fields, phonons or spin–orbit coupling. Every transition is moved up by 0.49 eV, which makes the least direct gap 0.62 eV, as in HSE06. That is also its band gap.", "The transition across r²SCAN+rVV10's least direct gap, at Γ, is allowed: its Kane energy 2|p|²/m is 5.78 eV, as a mean over polarisations (8.7 across c and 0.00 along c). That is summed over the 2 transitions within about 0.03 eV of the lowest. Another strong one lies only 0.05 eV higher, and isn't counted.", "Averaged over polarisations, absorption reaches 1 per μm (10⁴ cm⁻¹) at 0.65 eV, which is 0.03 eV above the band gap of 0.62 eV, and 10 per μm at 2.09 eV. At 589 nm (2.10 eV) it is 10 per μm.", "The polarisations' onsets lie close together: their spread, from where one reaches 1 per μm to where all do, is 0.06 eV.", "Up to 8 eV, the mean ε₂ has peaks of 9.5 at 3.0 eV and 7.5 at 7.0 eV.", "With the ions held, the mean permittivity is 9.85 in the static limit, for a long-wave index of 3.14 and a birefringence of 0.007. At 589 nm the mean refractive index is 3.21 (3.19 across c and 3.26 along c), with a birefringence of 0.073. That photon's energy lies above the direct gap, so the index there is the real part of a complex one, and can change fast with the wavelength. The mean index rises by 0.4251 from 656 to 486 nm, for an Abbe number of 5.2, which doesn't count, since the crystal absorbs at or near those wavelengths.", "Sunlight (AM1.5G) offers 61.6 mA/cm² above the band gap of 0.62 eV, of which a film 500 nm thick on a mirror, with no reflection at its front, absorbs 60.2. With only the radiative loss of a perfect absorber with that gap, the film's efficiency would be 19.2%.", "The shift exceeds the gap that it corrects, so the strength of the absorption near the edge is uncertain.", "The remaining notes are on the crystal's structure and ground state.", "In r²SCAN+rVV10, a gap as narrow as this crystal's is often half the real one, or less."], "on_the_method": {"known_error": "Our tests don't cover a spectrum that fails its checks."}}, "run_times": {"this_property": ["HSE06 single point (10 atoms, 81 k-points): 26 s on 16 vCPUs (AMD EPYC).", "HSE06 single point with band energies (10 atoms, 81 k-points, bands at 3 k-points): 57 s on 16 vCPUs (AMD EPYC).", "r²SCAN+rVV10 single point with independent-particle optics, 2 runs (10 atoms, 160 k-points): 40 s (1 k-point for the optics, 14 empty bands) and 28 min (48 empty bands) on 4 vCPUs (AMD EPYC).", "Together these used 2.3 vCPU-hours."]}}